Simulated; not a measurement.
{"formula": "NbNiAuZn", "space_group": "P4mm", "property": "plasma frequency and Fermi velocity", "method": {"name": "r²SCAN", "program": "The DFT code and BoltzTraP2 26.3.1", "known_error": "In our tests on 28 metals, its plasma frequencies missed the measured ones by 13% in the median and were mostly too high, most of all in the magnets Fe and FeSn, at 1.7 and 2.6 times the measured."}, "notes": ["BoltzTraP2 interpolated the bands from 5338 irreducible k-points. The sums over the Fermi surface are at 300 K, without spin–orbit coupling. The plasma frequency is Drude's, unscreened. All electrons are taken to have one mean free path λ, which isn't calculated. Correlations that make electrons heavier are left out."], "values": {"plasma_frequency_eV": 6.14, "rms_fermi_velocity_1e5_m_per_s": 5.66, "resistivity_times_mean_free_path_1e-16_ohm_m2": 7.96, "lowest_plasma_frequency_eV": 4.49, "highest_plasma_frequency_eV": 6.82, "resistivity_times_mean_free_path_along_best_axis_1e-16_ohm_m2": 6.65, "resistivity_times_mean_free_path_along_worst_axis_1e-16_ohm_m2": 13.2}, "structure": {"cell": {"a": 2.846, "c": 7.226}, "sites": [["Nb", "1a", 0, 0, 0], ["Ni", "1b", 0.5, 0.5, 0.2399], ["Au", "1b", 0.5, 0.5, 0.7026], ["Zn", "1a", 0, 0, 0.4387]], "relaxed_in": "r²SCAN", "starting_structure": "a calculated one from the Alexandria database"}, "ground_state": {"method": "r²SCAN", "program": "dft", "energy_above_hull_meV_per_atom": 35, "magnetic_order": "none"}, "notes_on_the_results": {"notes": ["The plasma frequency is 6.82 eV in the ab plane and 4.49 along c, with a root mean square of 6.14. On their own k-mesh, these sums have 0.66 states per eV and atom at the Fermi level.", "The resistivity times λ is 6.65 × 10⁻¹⁶ Ω m² in the ab plane and 13.2 along c, with a harmonic mean of 7.96."]}, "run_times": {"this_property": ["r²SCAN single point with band energies, 7 runs (4 atoms, 726 k-points): from 14 s (bands at 135 k-points) to 23 s (bands at 320 k-points) on 4 vCPUs (AMD EPYC), summing to 2.3 min.", "r²SCAN single point with band energies, 4 runs (4 atoms, 726 k-points): from 11 s (bands at 1,779 k-points) to 15 s (bands at 2,023 k-points) on 16 vCPUs (AMD EPYC), summing to 53 s.", "BoltzTraP2, band interpolation and Boltzmann transport, 4 runs (4 atoms, 4 bands): from 10 s (135 irreducible k-points) to 36 s (2,023 irreducible k-points) on 4 vCPUs (Intel Xeon), summing to 70 s.", "BoltzTraP2, band interpolation and Boltzmann transport (4 atoms, 4 bands, 5,338 irreducible k-points): 3.4 min on 32 vCPUs (AMD EPYC).", "Together these used 2.3 vCPU-hours."]}}